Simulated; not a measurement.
{"formula": "Ba3Bi4O", "space_group": "P2_1/c", "property": "relaxed structure and formation energy", "method": {"name": "r²SCAN+rVV10", "program": "dft", "known_error": "On compounds with a large volume per atom in our tests, it missed measured formation enthalpies by 0.06 eV per atom and volumes by 1.7% on average. Its competing phases and elements may have used one too. Put on one zero, their energies agreed within 0.13 meV per atom in nine of ten, but about one magnetic run in fifty ended in another state."}, "notes": ["A learned potential took the relaxation's first steps, and DFT finished it. No distortion of lower symmetry was looked for, except any that an order of spins or orbitals brings, so the crystal may be unstable against one.", "The values with spin–orbit coupling rest on a further run, with no atom moved. All the others leave it out.", "The hull is built from a list of measured and predicted phases of these elements, in the same method. Most of those were relaxed by a learned potential and then loosely by DFT, which in a few left the potential's cell as it was.", "Without spin–orbit coupling, which lowers free atoms of Tl, Pb, Bi and Po, the cohesive energy is too high.", "A label such as Ba1 counts that element's sites, in the structure's order.", "The formation energy is relative to bcc Ba, rhombohedral Bi and O₂ molecules.", "Our list of phases has no other structure of this formula, so none was compared.", "Its band edges weren't searched for again with spin–orbit coupling, so its gap with that may be too wide. Its two gaps alone don't show whether spin–orbit coupling has inverted the bands.", "Without spin–orbit coupling, the gap in r²SCAN+rVV10 of a compound of Pb, Bi or Po can be far wider than the real one, as it is in PbTe and Bi₂Te₃."], "caution": "Some of these results are doubtful; see the notes after them.", "structure": {"cell": {"a": 7.195, "b": 13.125, "c": 13.032, "beta": 112.5}, "sites": [["Ba", "4e", 0.1199, 0.0431, 0.2179], ["Ba", "4e", 0.2938, 0.2444, 0.9664], ["Ba", "4e", 0.3016, 0.5539, 0.0489], ["Bi", "4e", 0.1449, 0.1628, 0.68], ["Bi", "4e", 0.2218, 0.6661, 0.554], ["Bi", "4e", 0.2254, 0.7428, 0.775], ["Bi", "4e", 0.4288, 0.4861, 0.3584], ["O", "4e", 0.3333, 0.0793, 0.4144]], "relaxed_in": "r²SCAN+rVV10", "before_relaxation": {"source": "a guess, made by putting other elements into another crystal's structure, and relaxing or resizing it with learned potentials", "space_group": "P2_1/c", "cell": {"a": 7.345, "b": 12.752, "c": 13.358, "beta": 112.4}, "sites": [["Ba", "4e", 0.131, 0.0511, 0.2249], ["Ba", "4e", 0.2907, 0.2316, 0.967], ["Ba", "4e", 0.3045, 0.5557, 0.0451], ["Bi", "4e", 0.1318, 0.1592, 0.6775], ["Bi", "4e", 0.2325, 0.6547, 0.5601], ["Bi", "4e", 0.2326, 0.7419, 0.7746], ["Bi", "4e", 0.4107, 0.5003, 0.3388], ["O", "4e", 0.3373, 0.0868, 0.4186]]}}, "values": {"formation_energy_eV_per_atom": -1.334, "energy_above_hull_meV_per_atom": 0, "cohesive_energy_eV_per_atom": 3.8, "band_gap_eV": 0.07, "gap_is_direct": false, "least_direct_gap_eV": 0.1, "density_g_per_cm3": 7.38, "volume_Å3_per_atom": 35.53, "magnetic_order": "none", "formation_energy_with_spin_orbit_eV_per_atom": -1.341, "band_gap_with_spin_orbit_eV": 0.08, "least_direct_gap_with_spin_orbit_eV": 0.09, "dimensions_of_bonding": 3, "is_polar": false, "nearest_neighbours_Å": {"Ba–O": 2.46, "Bi–Bi": 3.04}, "neighbours": {"Ba1": "1 O at 2.48 Å and 8 Bi at 3.72 to 3.91 Å", "Ba2": "1 O at 2.46 Å and 7 Bi at 3.56 to 3.85 Å [1 more Bi at 4.15 Å]", "Ba3": "2 O at 2.51 and 2.55 Å (82° apart), 4 Bi at 3.71 to 3.88 Å and 1 Ba at 3.82 Å [2 more Bi at 4.16 to 4.21 Å]", "Bi1": "2 Bi at 3.12 Å (116° apart) and 6 Ba at 3.56 to 3.91 Å [1 more Bi at 3.89 Å]", "Bi2": "2 Bi at 3.04 and 3.07 Å (99° apart) and 5 Ba at 3.72 to 3.81 Å", "Bi3": "2 Bi at 3.04 and 3.12 Å (112° apart) and 4 Ba at 3.78 to 3.85 Å [2 more Bi at 3.84 Å]", "Bi4": "4 Bi at 3.07 to 3.84 Å and 4 Ba at 3.62 to 3.88 Å [1 more Ba at 4.15 Å]", "O": "4 Ba at 2.46 to 2.55 Å [OBa₄ tetrahedron, angles 98 to 114°]"}, "lowest_mixture_of_other_formulas": [{"formula": "BaBi2", "space_group": "P2_1/m", "share_of_atoms": 0.75, "formation_energy_eV_per_atom": -0.817, "structure_is_by_analogy": true}, {"formula": "BaO", "space_group": "Fm-3m", "share_of_atoms": 0.25, "formation_energy_eV_per_atom": -2.831, "structure_is_from": "the Materials Project"}], "energy_above_that_mixture_meV_per_atom": -14}, "notes_on_the_results": {"notes": ["With a gap as narrow as this crystal's, r²SCAN+rVV10 can put the wrong valley lowest, as it does in Ge.", "The relaxed crystal is itself among the listed phases, one built by analogy with a form of Ba₃Sb₄O.", "No moments survive from a start with parallel spins.", "The band gap is indirect, from a point near k = (0.15, 0, 0.14) to a point near k = (0.19, 0, 0.03). At their nearest, the two edges' k-points lie 0.05 Å⁻¹ apart. The least direct gap lies at a point near k = (0.19, 0, 0.07). Here k is in the reciprocal axes of the conventional cell."]}, "run_times": {"relaxation_and_ground_state": ["The learned potential PET-MAD, first guess at the structure, which DFT may not use (32 atoms): 18 s on 4 vCPUs (AMD EPYC).", "r²SCAN+rVV10 single point, 2 runs (32 atoms, 12 k-points): 12 s and 23 s (spin-polarised) on 16 vCPUs (AMD EPYC).", "r²SCAN+rVV10 relaxation, 2 runs (32 atoms): 33 s (45 k-points, 2 steps) and 77 s (20 k-points, 12 steps) on 16 vCPUs (AMD EPYC).", "r²SCAN+rVV10 single point with band energies, 4 runs (32 atoms, 24 k-points): from 46 s (bands at 22 k-points) to 1.9 min (bands at 61 k-points) on 16 vCPUs, summing to 4.3 min.", "r²SCAN+rVV10+SOC single point with band energies (32 atoms, 12 k-points, bands at 17 k-points): 87 s on 16 vCPUs (AMD EPYC).", "Together these used 2.2 vCPU-hours."]}}